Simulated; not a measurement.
{"formula": "LaCoAl5", "space_group": "P4/mmm", "property": "orbital make-up of the electronic states", "method": {"name": "r²SCAN, with Löwdin's projections of the states", "program": "our DFT code", "known_error": "In our tests on 61 crystals, our DFT code and VASP agreed within 0.05 eV on a centre and 1 point on a share nine times in ten, but another choice of orbitals often changes a share by 10 to 60% of itself, and typically moves a centre by 0.1 eV, or by 0.3 for an early metal's d and 0.7 for a metal's p."}, "notes": ["Our DFT code projects the states on free atoms' orbitals, made orthogonal by Löwdin's method, and our own script averages over energy, so counts and shares are approximate.", "A shell's centre is the mean energy of the middle 80% of its filled states, over all its element's atoms, and its marks are the means around their 10% and 90% points. Its count includes its share of the bonds, so a formally empty shell has one too.", "Energies are from the Fermi level, and states are counted down to −12 eV, or −17 for La 5d and Al 3p. A shell may have gaps between its marks, so its centre is a mean and needn't be a level. Weight in a distant band can pull a mark far out, and the centre too.", "Densities of states are of both spins, and are converged to about 5%, except beside narrow peaks and in dips. Those at the Fermi level are averaged over about 0.1 eV, so beside a steep edge they take in its tail.", "The rest of the states lies in shells that aren't named, such as most elements' outer s, or in no orbital, as between the atoms. Most metals' empty p shells aren't projected on, so their neighbours' counts and shares take in part of that weight.", "The d shell of La is wide enough to take in part of the neighbours' states, so its weight in the filled states and at the Fermi level can be too high.", "The f shell of La is empty in the free atom, so its count is mixed in from other states, and its weight in the filled states and at the Fermi level depends much on the projection.", "The remaining notes are on the crystal's structure and ground state.", "r²SCAN puts the magnetic metals Cr, Fe and Co too low in energy beside many of their compounds, so one that has been made can seem unstable, most of all where that element is among its competing phases."], "values": {"filled_shells": {"La 5d": {"electrons_per_atom": 3.0, "centre_eV": -2.43, "lower_mark_eV": -5.6, "upper_mark_eV": -0.6}, "La 4f": {"electrons_per_atom": 0.1, "centre_eV": -1.51, "lower_mark_eV": -3.9, "upper_mark_eV": -0.2}, "Co 3d": {"electrons_per_atom": 8.0, "centre_eV": -1.72, "lower_mark_eV": -3.0, "upper_mark_eV": -0.8}, "Al 3p": {"electrons_per_atom": 2.0, "centre_eV": -3.1, "lower_mark_eV": -8.0, "upper_mark_eV": -0.8}}, "states_at_the_fermi_level_per_eV_per_atom": 0.26, "mean_states_per_eV_per_atom_in_ranges_from_the_fermi_level": {"−1.5 to 0 eV": 0.68, "−0.3 to 0 eV": 0.29, "0 to 0.3 eV": 0.25, "0 to 1.5 eV": 0.39}, "shares_at_the_fermi_level_percent": {"Al 3p": 43, "Co 3d": 25, "La 5d": 20, "La 4f": 4, "the rest": 8}, "states_at_the_fermi_level_per_eV_per_atom_of_its_element": {"La 5d": 0.38, "La 4f": 0.066, "Co 3d": 0.47, "Al 3p": 0.16}}, "structure": {"cell": {"a": 4.279, "c": 7.056}, "sites": [["La", "1a", 0, 0, 0], ["Co", "1b", 0, 0, 0.5], ["Al", "1c", 0.5, 0.5, 0], ["Al", "4i", 0, 0.5, 0.3187]], "relaxed_in": "r²SCAN", "starting_structure": "a calculated one from the Alexandria database"}, "ground_state": {"method": "r²SCAN", "program": "our DFT code", "energy_above_hull_meV_per_atom": 120, "magnetic_order": "none"}, "notes_on_the_results": {"notes": ["Within 1.5 eV of the Fermi level the density of states, per eV and atom and averaged over about 0.1 eV, is highest (1.44) at −1.00 eV. It stays above half of that from −1.48 to −0.83 eV. Within 1.5 eV of the Fermi level it is lowest (0.25) at +0.15 eV."]}, "run_times": {"this_property": ["Our DFT code, r²SCAN single point with density of states (7 atoms, 320 k-points, 2,250-point k-mesh for the density of states): 16 s on 4 vCPUs (AMD EPYC)."]}}